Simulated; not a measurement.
{"formula": "SrAc2H4S2", "space_group": "I4/mmm", "property": "refractive index and optical absorption", "method": {"name": "r²SCAN by independent particles, moved to HSE06's gap, without excitons, local fields, phonons or spin–orbit coupling", "program": "dft", "known_error": "In our tests on 54 crystals with direct gaps over 1.2 eV, it missed the refractive index measured below the gap by 3% on average, while Abbe numbers were about a quarter too high, and absorption near the edge was often only half the measured."}, "notes": ["The onsets share the error of HSE06's gap. In our tests on 150 semiconductors to which it gave 1 to 4 eV, HSE06 missed the measured gap by 0.3 eV on average, and was up to about 1 eV too narrow in ionic ones.", "Coordinates of k are in the reciprocal axes of the conventional cell.", "The remaining notes are on the crystal's structure and ground state.", "The gap in r²SCAN is typically 20 to 30% too narrow, by our tests."], "caution": "Some of these results are doubtful; see the notes after them.", "structure": {"cell": {"a": 4.202, "c": 19.559}, "sites": [["Sr", "2a", 0, 0, 0], ["Ac", "4e", 0, 0, 0.3465], ["H", "8g", 0, 0.5, 0.0714], ["S", "4e", 0, 0, 0.1904]], "relaxed_in": "r²SCAN", "starting_structure": "a calculated one, made by putting other elements into a structure from the Materials Project or the Crystallography Open Database and relaxing it with the learned potential PET-OMat"}, "values": {"refractive_index_at_long_wavelengths": 2.24, "electronic_permittivity": 5.02, "refractive_index_at_589_nm": 2.34, "birefringence_at_long_wavelengths": 0.015, "birefringence_at_589_nm": 0.007, "abbe_number": null, "onset_of_direct_absorption_at_1_per_μm_eV": 3.73, "onset_above_band_gap_eV": 1.49, "onset_of_direct_absorption_at_10_per_μm_eV": 4.07, "direct_absorption_at_589_nm_per_μm": 0, "efficiency_of_an_ideal_solar_cell_0.5_μm_thick_by_direct_absorption_percent": 1.1}, "ground_state": {"method": "r²SCAN", "program": "dft", "energy_above_hull_meV_per_atom": 50, "magnetic_order": "none"}, "notes_on_the_results": {"notes": ["Every transition is moved up by 0.47 eV, which makes the least direct gap 2.86 eV, as in HSE06. The band gap in HSE06 is 2.24 eV, and without phonons nothing is absorbed between the two.", "The transition across r²SCAN's least direct gap, at a point near k = (0, 0, 0.28), is forbidden or nearly so: its Kane energy 2|p|²/m is under 0.01 eV. The first transition at that point whose mean Kane energy is 1 eV or more lies 1.26 eV higher.", "Direct absorption that is under 1 per μm, but can still matter in a thick piece, begins at the least direct gap of 2.86 eV.", "Some polarisation reaches 1 per μm at 3.67 eV, and at 3.80 eV all of them do, a spread of 0.13 eV. By axis, it is first reached at 3.80 eV across c and 3.67 eV along c.", "Up to 10 eV, the mean ε₂, smoothed by 0.1 eV, has a peak of 11 at 6.2 eV.", "The mean index rises by 0.0796 from 656 to 486 nm, for an Abbe number of 16.8, which doesn't count, since with phonons the crystal would absorb some of that light across its indirect gap.", "Sunlight (AM1.5G) offers 9.9 mA/cm² above the band gap of 2.24 eV, of which a film 500 nm thick on a mirror, with no reflection at its front, absorbs 0.6 by direct transitions. With only the radiative loss of a perfect absorber with that gap, a film's efficiency would be 1.1%. With so indirect a gap a real film also absorbs with a phonon's help, as silicon does, and could be far more efficient."]}, "run_times": {"this_property": ["HSE06 single point with band energies (9 atoms, 64 k-points, bands at 2 k-points): 7.8 min on 16 vCPUs (AMD EPYC).", "r²SCAN single point with independent-particle optics, 2 runs (9 atoms, 100 k-points): 14 s (1 k-point for the optics, 44 empty bands) and 2.3 min (64 empty bands, k·p interpolation between the k-points) on 4 vCPUs (Intel Xeon).", "Together these used 2.2 vCPU-hours."]}}